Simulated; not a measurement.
{"formula": "TaNb2", "space_group": "Cmmm", "property": "optical response and colour of a metal", "method": {"name": "r²SCAN", "program": "dft", "known_error": "In our tests on 21 metals, its reflectance near 633 nm missed the measured one by 4 percentage points in the median, but by 19 to 28 in copper, TiN and AuAl₂, and in an earlier test by 38 in VN."}, "notes": ["The spectrum is that of independent particles, without local fields or spin–orbit coupling. The free electrons' damping isn't calculated, but taken as 0.1 eV. The transitions between bands are smeared by 0.1 eV, and their lifetimes, which would smooth peaks and dips, are left out.", "A reflectance is a flat surface's at normal incidence, and the colour is that of its mirror reflection in daylight. They and ε are means over polarisations. The film is free-standing and has that mean ε, and the sunlight is AM1.5G. The sphere is far smaller than the wavelength, and a value for a range is a mean over photon energy. The dip is the lowest clear local minimum from 390 to 750 nm, and its place is only rough.", "The lowest plasmon is taken as the first energy at which ε₁ rises through zero with an ε₂ under 2, or under 5 if that zero is sharp. The strongest peak of energy loss can lie far higher. Over 8 eV ε₁ often grazes zero, so the plasmon can be many eV wide, and another zero could have counted. Its energy hasn't been tested against measurement."], "structure": {"cell": {"a": 4.685, "b": 13.985, "c": 3.302}, "sites": [["Ta", "4i", 0, 0.3307, 0], ["Nb", "2a", 0, 0, 0], ["Nb", "2c", 0.5, 0, 0.5], ["Nb", "4j", 0, 0.1646, 0.5]], "relaxed_in": "r²SCAN", "starting_structure": "a guess, made by putting other elements into another crystal's structure, and relaxing or resizing it with learned potentials"}, "values": {"unscreened_plasma_energy_of_free_electrons_eV": 7.88, "least_unscreened_plasma_energy_over_polarisations_eV": 7.43, "polarisation_of_plasmon_and_onset": "along c", "lowest_plasmon_eV": 11.15, "interband_onset_eV": null, "reflectance_percent": {"450 nm": 52, "550 nm": 47, "633 nm": 51, "650 nm": 53}, "permittivity_at_633_nm": {"ε1": -2.5, "ε2": 13}, "dip_in_reflectance": {"wavelength_nm": 580, "reflectance_percent": 47}, "interband_ε2": {"0.5 eV": 41, "0.75 eV": 13, "1 eV": 9.8, "1.25 eV": 10, "1.5 eV": 11, "2 eV": 12, "3 eV": 19, "5 eV": 23}, "plasmonic_quality_−ε1/ε2_at_633_nm": 0.2, "colour_CIELAB": {"L*": 75, "a*": 3, "b*": -4, "C*": 5}, "sunlight_absorbed_by_an_opaque_piece_percent": 31, "daylight_through_a_10_nm_film_percent": 29, "width_of_hyperbolic_range_eV": 0.0, "absorption_of_a_small_sphere_in_water_um2_per_um3": {"400 to 700 nm": 15, "700 to 1350 nm": 4.4}, "mean_interband_ε2_from_800_to_2500_nm": 13}, "ground_state": {"method": "r²SCAN", "program": "dft", "energy_above_hull_meV_per_atom": 5, "magnetic_order": "none"}, "notes_on_the_results": {"notes": ["The free electrons' plasma energy is 7.88 eV (7.7 along a, 7.4 along b and 8.4 along c). The plasmon is given for light polarised along c, where the crystal conducts best. That polarisation's ε₁ first rises through zero at 2.07 eV, but with an ε₂ of 14 that is too damped to count as a plasmon. The lowest zero that is sharp, or has little loss, is the plasmon at 11.15 eV.", "Up to 8 eV, the mean ε₂ of the transitions between bands has local peaks of 20 at 2.9 eV and 24 at 4.9 eV. For light polarised along c, the ε₂ of the transitions between bands is already over 1 at 0.3 eV, the lowest energy that is looked at, so no onset is given. A clear window, in which it stays under 1 just above the plasmon, is looked for only where the plasmon lies under 5 eV.", "Between 0.5 and 5 eV, a small sphere of it in water absorbs with its most prominent peak at 3.92 eV, where its cross-section for each volume is 28 μm² per μm³ and ε is 1.1 + 13i for the polarisation that absorbs most. The sphere's plasmon needs ε₁ near −3.5 and a small ε₂."]}, "run_times": {"this_property": ["r²SCAN single point with independent-particle optics (6 atoms, 560 k-points, 140-point k-mesh for the optics, 105 bands, k·p interpolation between the k-points): 70 s on 4 vCPUs (AMD EPYC)."]}}